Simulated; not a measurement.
{"film": "amorphous InGaZnO₄ of low density (4.75 g/cm³)", "defect": "two H in an oxygen vacancy", "series": "Pairs of H in oxygen vacancies in amorphous InGaZnO₄ of low density (4.75 g/cm³), from site to site", "method": "Plane-wave PAW DFT in our DFT code, at the one k-point (¼, ¼, ¼) and at the film's own fixed lattice. r²SCAN found the structures, with the middle of a smooth cutoff at 330 eV in the searches and then at 540 eV. HSE06, DD-PBE0 and HISS are single points at those structures, at 510 eV. DD-PBE0 has 1/ε∞ = 0.337 of exact exchange, by the film's calculated ε∞, and HISS is a double range-separated hybrid. An even number of electrons was relaxed without spin, and then tested for a lower magnetic state in r²SCAN, but in the hybrids only at saddles with a narrow gap. \"HSE06, relaxed\" is no single point, but has each structure converged again in HSE06. At each charge DFT relaxed starting structures about the site, and for a full shell that stayed there a learned potential proposed more. The lowest form at the site was taken, which needn't be the lowest in the cell. Where hops were searched, it then settled, step by step, into any lower minimum that it reaches with its electrons kept, either over less than 0.2 eV or, if that minimum is no hop away, by a way no higher than its lowest hop. Values are for the settled form unless they say otherwise. At charge 0 only forms with both H on metals were searched, and others may lie lower. At +2, which was searched less widely, the pair is H₂, or one H on metal with a hydroxyl near it. A formation energy has the Fermi level at the conduction edge, counts O from ½O₂ and H from ½H₂ at rest, and has Kumagai and Oba's correction for a charge's images. A level (q/q′) is the Fermi level at which those charges tie. Levels are counted from the same method's conduction edge in the perfect cell, with its atoms at rest, so a negative one is in the gap and a positive one in the band. That edge is at Γ, from a 2×2×2 mesh. Electrons that spread over more than a quarter of the atoms are the band's, and give no value. Atoms' shares and charges, lengths and harmonic wavenumbers are r²SCAN's. A free energy adds the ideal gas and three modes for each atom that comes or goes, and no other change in the film's vibrations or edges. To see whether the glass itself had relaxed, each full shell's form was undone, with any missing O put back in the best of up to 25 holes. A form one hop away wasn't, and may include such a gain. It's the end of one of the lowest few hops, and others may end lower. In, Ga and Zn count as bonded to O within 2.65, 2.35 and 2.5 Å, and to H within 2.45, 2.2 and 2.25. A bond to O is broken or made if it passes that by 0.15 Å on both sides. Coordinates are in Å from the O, the vacant site, the H or the middle of two H.", "film's_making": "The film is modelled by 8 cubic, periodic and stoichiometric cells of 168 atoms, with no surface and no hydrogen of their own. A learned potential cooled each from a melt, at 10 K/ps from 1,900 to 700 K, in a swollen box that it then released, which left it less dense, with wider voids. r²SCAN relaxed the cells to zero pressure, though a cube keeps a shear stress of about 1 GPa, and aged them: it put a vacancy (neutral, and +2) or a proton at each O, or a hydride beside each metal atom, relaxed, undid that and relaxed again, and kept any form that was over 0.04 eV lower with no O–O or metal–metal bond. A wider search can still find lower ones. A sputtered or ALD film isn't made so, and its structure may differ.", "known_errors": "At 34 sites r²SCAN's search was repeated with twice the effort and another seed. Of their 60 forms, 49 kept their energy within 0.05 eV. Seven came out lower, by up to 0.4 eV (about 30% of r²SCAN's gap), and four higher, by up to 0.75. Forms in five compositions were relaxed again in cells eight times as large, in r²SCAN at the lower cutoff and with no new search. Some bare vacancies then gave their electrons to the band, and fell by 0.4 to 1.5 eV (30% of r²SCAN's gap or more), so the small cell can hold forms that a film wouldn't. They were all three neutral ones whose filled level lay within 0.3 eV of the conduction edge, three of 13 from there to 0.7, and seven of nine at +1 within 0.6, but none of 13 deeper forms. With electrons kept at the defect, 39 levels moved by 0.05 eV (root mean square; 4% of that gap), and 81 formation energies by 0.06, but 20 others, in which more than five atoms move over 0.5 Å, by 0.18 (15%). At the same structures, 16 r²SCAN levels differed in VASP by 0.04 eV, and 40 formation energies by 0.07 (root mean squares; 3 and 5% of the gap). From each method's conduction edge, 29 levels lay on average 0.57 eV higher in r²SCAN than in the RPA with G₀W₀'s edge, and 0.40 higher in HSE06 (19 and 14% of G₀W₀'s gap). DD-PBE0's and HISS's differed from the RPA's by 2 and 5% of it (root mean squares), though their gaps are 17% wider.", "lab_check": "We found no measured thermodynamic level or formation energy of this defect in an amorphous film, so those and their trends with composition are unchecked. HSE06's gap of amorphous InGaZnO₄ is 21% under measured ones, and DD-PBE0's and HISS's are 8 to 9% over.", "cell": {"atoms": "In24 Ga24 Zn24 O96", "side_Å": 13.71, "film's_density_g/cm³": 4.75}, "site": "cell 4, site 97 (In2Zn), an O that was chosen at random, apart from its cell's others", "that_O_in_the_perfect_film": {"its_metals_(and_how_many_O_each_has)": "Zn at 2.06 Å (4 O), In at 2.07 Å (4 O), In at 2.09 Å (5 O)", "Bader_charge_e": -1.24, "electron's_potential_energy_over_the_mean_at_O_eV": 0.13, "atoms_within_3.5_Å_xyz": "O 0.00 0.00 0.00; Zn 0.60 0.12 1.97; In 2.00 0.35 -0.41; In -1.49 -0.80 -1.23; O 1.99 1.35 1.41; O 0.78 -1.92 1.95; Zn -1.14 -2.02 1.71; O -2.75 -0.98 0.58; O 2.66 -1.64 -0.51; O -0.30 -2.25 -2.26; O -2.35 0.44 -2.53"}, "cell's_gap_eV": {"r²SCAN": 1.08, "HSE06": 2.24, "DD-PBE0": 3.78, "HISS": 3.04, "HSE06, relaxed": 2.31}, "calculated_static_permittivity_in_the_correction": 8.0, "charges": [{"charge": "+2", "starting_structures": "31, of which 2 went to another place or bonding", "hydrogen_is": "one H on metal and a hydroxyl", "hydrogen": [{"nearest_O_Å": 2.884, "its_metals": "In at 1.71 Å (3 O)", "other_H_Å": 2.802, "Bader_charge_e": -0.29}, {"nearest_O_Å": 0.966, "next_O_Å": 2.65, "between_those_O_Å": 3.39, "nearest_O's_metals": "Ga at 1.89 Å (4 O), Zn at 2.02 Å (4 O)", "other_H_Å": 2.802, "Bader_charge_e": 0.6}], "from_the_chosen_site_Å": 1.09, "film's_change": {"furthest_move": "In by 2.14 Å", "move_over_0.5_Å": "1 In, 4 Zn, 1 Ga and 3 O", "bonds_broken": "1 In–O, 1 Ga–O and 2 Zn–O", "bonds_made": "1 In–O, 1 Ga–O and 1 Zn–O"}, "atoms_within_3.5_Å_xyz": "H 1.21 0.26 -0.66; H -1.21 -0.26 0.66; O -1.49 -0.99 1.23; O -1.37 0.18 -1.95; In 2.77 0.28 0.03; Zn -0.21 -2.15 2.27; O -2.09 2.60 -0.17; In -1.74 -1.75 -2.31; O 0.13 -2.69 -2.05; Zn -2.91 1.18 -1.32; Zn 1.93 -0.11 2.92", "H's_wavenumbers_cm⁻¹": [3741, 1811, 859, 550, 463, 450], "formation_energy_eV": {"r²SCAN": 2.23, "HSE06": 2.31, "DD-PBE0": 3.49, "HISS": 2.95, "HSE06, relaxed": 2.37}, "of_which_the_images'_correction_in_r²SCAN_eV": 0.57, "to_add_for_a_free_energy_eV": {"note": "Those two gases can't be in equilibrium together. In H₂, water sets a far lower potential for O, which wasn't calculated."}}, {"charge": "+1", "starting_structures": "2, of which 1 trapped their charge elsewhere in the film and 1 gave electrons to the conduction band", "no_form": "r²SCAN found none here, and the hybrids weren't tried."}, {"charge": "0", "starting_structures": "36", "hydrogen_is": "two H on metals", "hydrogen": [{"nearest_O_Å": 3.062, "its_metals": "In at 1.71 Å (3 O)", "other_H_Å": 2.633, "Bader_charge_e": -0.3}, {"nearest_O_Å": 2.582, "its_metals": "Zn at 1.78 Å (4 O), In at 1.84 Å (4 O)", "other_H_Å": 2.633, "Bader_charge_e": -0.44}], "from_the_chosen_site_Å": 0.84, "film's_change": {"furthest_move": "Zn by 0.61 Å", "move_over_0.5_Å": "1 Zn"}, "atoms_within_3.5_Å_xyz": "H 0.55 0.88 -0.81; H -0.55 -0.88 0.81; In 1.93 0.67 0.16; In -1.81 -0.88 -0.52; O -0.55 -2.26 -1.61; O 2.53 -1.41 0.32; O -2.37 0.62 -1.70; Zn -1.07 -1.70 2.30; O 1.87 1.54 2.10; Zn 1.12 0.14 3.04; O 0.85 -1.73 2.81; O -3.10 -0.76 1.32", "H's_wavenumbers_cm⁻¹": [1822, 1450, 1082, 563, 471, 398], "formation_energy_eV": {"r²SCAN": 2.82, "HSE06": 2.58, "DD-PBE0": 2.52, "HISS": 2.62, "HSE06, relaxed": 2.57}, "a_lower_form_one_hop_away": {"hop": "from two H on metals to H₂", "barrier_in_r²SCAN_eV": 1.13, "formation_energy_eV": {"r²SCAN": 2.59, "HSE06": 2.44, "DD-PBE0": 2.59, "HISS": 2.79, "HSE06, relaxed": 2.43}}, "to_add_for_a_free_energy_eV": {"for its H, against 0.05 bar of H₂": {"100 °C": 0.58, "250 °C": 0.81}, "note": "Those two gases can't be in equilibrium together. In H₂, water sets a far lower potential for O, which wasn't calculated."}}], "level_(+2/0)_from_the_conduction_edge_eV": {"r²SCAN": 0.29, "HSE06": 0.13, "DD-PBE0": -0.49, "HISS": -0.16, "HSE06, relaxed": 0.1}, "that_level_with_the_lower_forms_one_hop_away_eV": {"r²SCAN": 0.18, "HSE06": 0.06, "DD-PBE0": -0.45, "HISS": -0.08, "HSE06, relaxed": 0.03}, "stable_charge_at_the_conduction_edge,_before_any_hop": {"r²SCAN": "+2", "HSE06": "+2", "DD-PBE0": "0", "HISS": "0", "HSE06, relaxed": "+2"}, "those_methods_agree_on_it": false, "formation_energy_of_this_site's_vacancy_with_no_H,_before_any_settling_elsewhere,_by_charge_eV": {"+2": {"r²SCAN": 3.17, "HSE06": 3.51, "DD-PBE0": 4.76, "HISS": 4.3, "HSE06, relaxed": 3.56}, "0": {"r²SCAN": 2.54, "HSE06": 2.26, "DD-PBE0": 2.36, "HISS": 2.56, "HSE06, relaxed": 2.26}}, "energy_of_filling_it_from_H₂,_for_each_H,_with_electrons_at_the_conduction_edge_eV": {"from charge 0 to 0": {"r²SCAN": 0.14, "HSE06": 0.16, "DD-PBE0": 0.08, "HISS": 0.03, "HSE06, relaxed": 0.16}, "from charge +2 to 0": {"r²SCAN": -0.18, "HSE06": -0.46, "DD-PBE0": -1.12, "HISS": -0.84, "HSE06, relaxed": -0.49}}, "repeats": [{"method": "r²SCAN in VASP 6.6.1, with its usual PAW potentials (In_d, Ga_d, Zn, O and H), at 600 eV and at the same k-point and structures. Where a filled level lies within 0.5 eV of the conduction edge, the lower of a singlet and a triplet is taken. A charged cell's PBEsol start warns of BRMIX, as it begins from neutral atoms. The gases, the alignment, the gap and the edge are VASP's own, the last two from a run at Γ alone.", "cell's_gap_eV": 1.04, "formation_energy_by_charge_eV": {"+2": 2.37, "0": 2.9}, "level_(+2/0)_from_the_conduction_edge_eV": 0.27}], "notes": ["At charge +2, the film doesn't go back once the defect is undone, but in r²SCAN stays 0.23 eV over where it began."], "note_on_the_runs": "A run of rough relaxations has up to four, with the time of all and the steps of the longest.", "run_times": ["rough r²SCAN relaxations of a search, in our DFT code, 27 runs (168 to 169 atoms): 77 to 848 s each on 8 vCPUs (AMD EPYC, Intel Xeon).", "relaxations with a learned potential, and not DFT, 2 runs (169 atoms): 6 to 7 s each on one shared H100.", "r²SCAN relaxation and single point, in our DFT code, 3 runs (168 to 169 atoms): 241 to 293 s each on 8 vCPUs (AMD EPYC).", "single points in HSE06, DD-PBE0, HISS, with the search for lower states, in our DFT code (169 atoms): 63 s on one H200.", "HSE06 relaxation and single point, in our DFT code, 2 runs (169 atoms): 22 to 28 s each on one H200.", "r²SCAN force constants by finite differences, in our DFT code, 3 runs (168 to 169 atoms): 459 to 773 s each on 8 vCPUs (AMD EPYC, Intel Xeon).", "single points in HSE06, DD-PBE0, HISS, with the search for lower states, in our DFT code, 2 runs (168 to 169 atoms): 44 to 53 s each on one H100.", "the molecule O₂ in each method, in our DFT code (2 atoms): 75 s on one H200.", "the molecule H₂ in each method, in our DFT code (2 atoms): 55 s on one H200.", "rough r²SCAN relaxations of a search, in our DFT code (168 atoms): 8 s on one H200.", "r²SCAN relaxation and single point, in our DFT code (168 atoms): 14 s on one H200.", "HSE06 relaxation and single point, in our DFT code (168 atoms): 27 s on one H100.", "single points in r²SCAN, HSE06, DD-PBE0, HISS, with the search for lower states, in our DFT code (168 atoms): 135 s on one H200.", "single points in HSE06, with the search for lower states, in our DFT code (168 atoms): 42 s on one H200."]}